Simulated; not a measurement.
{"formula": "Mn2Al", "space_group": "I4/mmm", "property": "plasma frequency and Fermi velocity", "method": {"name": "r²SCAN", "program": "The DFT code and BoltzTraP2 26.3.1", "known_error": "In our tests on 28 metals, its plasma frequencies missed the measured ones by 13% in the median and were mostly too high, most of all in the magnets Fe and FeSn, at 1.7 and 2.6 times the measured."}, "notes": ["BoltzTraP2 interpolated the bands from 456 irreducible k-points. The sums over the Fermi surface are at 300 K, without spin–orbit coupling. The plasma frequency is Drude's, unscreened. All electrons are taken to have one mean free path λ, which isn't calculated. Correlations that make electrons heavier are left out.", "These are the figures of the magnetic order that is given, and can change much with that order.", "The remaining notes are on the crystal's structure and ground state.", "r²SCAN can give a metal moments that are too large, or that the real one lacks, and can choose the wrong order.", "r²SCAN's large moments on Mn made several metals' volumes over 5% too large in our tests."], "caution": "The crystal's structure or ground state is in some doubt; see the notes after the results.", "structure": {"cell": {"a": 2.751, "c": 10.715}, "sites": [["Mn", "4e", 0, 0, 0.3328], ["Al", "2a", 0, 0, 0]], "relaxed_in": "r²SCAN", "starting_structure": "a calculated one from the Open Quantum Materials Database"}, "values": {"plasma_frequency_eV": 4.08, "rms_fermi_velocity_1e5_m_per_s": 3.3, "resistivity_times_mean_free_path_1e-16_ohm_m2": 11.4, "lowest_plasma_frequency_eV": 2.82, "highest_plasma_frequency_eV": 5.84, "resistivity_times_mean_free_path_along_best_axis_1e-16_ohm_m2": 6.38, "resistivity_times_mean_free_path_along_worst_axis_1e-16_ohm_m2": 18.7}, "ground_state": {"method": "r²SCAN", "program": "dft", "energy_above_hull_meV_per_atom": 38, "magnetic_order": "antiferromagnetic"}, "notes_on_the_results": {"notes": ["The plasma frequency is 2.82 eV in the ab plane and 5.84 along c, with a root mean square of 4.08. On their own k-mesh, these sums have 0.79 states per eV and atom at the Fermi level.", "The resistivity times λ is 18.7 × 10⁻¹⁶ Ω m² in the ab plane and 6.38 along c, with a harmonic mean of 11.4.", "The remaining notes are on the crystal's structure and ground state.", "The crystal's relaxation moved far from the starting structure."]}, "run_times": {"this_property": ["r²SCAN single point with band energies (3 atoms, 6,561 k-points, bands at 161 k-points, spin-polarised): 31 s on 4 vCPUs (AMD EPYC).", "r²SCAN single point with band energies, 2 runs (3 atoms, 6,561 k-points, spin-polarised): 11 s (bands at 320 k-points) and 14 s (bands at 456 k-points) on 16 vCPUs (AMD EPYC).", "BoltzTraP2, band interpolation and Boltzmann transport, 2 runs (3 atoms, 6 bands): 9 s (456 irreducible k-points) and 10 s (161 irreducible k-points) on 4 vCPUs (AMD EPYC).", "Together these used 10 vCPU-minutes."]}}